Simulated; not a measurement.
{"formula": "YScO3", "space_group": "P6_3cm", "property": "electric field gradients and quadrupole couplings", "method": {"name": "r²SCAN", "program": "dft", "known_error": "In our tests on 74 crystals, 83 quadrupole couplings of various elements lay typically 10% from the measured ones, and within 25% four times in five, though small ones can be far off."}, "notes": ["The gradients are for atoms at rest. Vzz is the tensor's principal value of largest size. A coupling is the size of eQVzz/h, for the isotope's tabulated quadrupole moment Q (Stone, IAEA, INDC(NDS)-0833, 2021). A site's number counts its element's sites in the structure's order.", "The remaining notes are on the crystal's structure and ground state.", "The gap in r²SCAN is typically 20 to 30% too narrow, by our tests."], "caution": "Some of these results are doubtful; see the notes after them.", "values": {"sites": {"Y1": {"Vzz_1e21_V_per_m2": 4.7, "asymmetry": 0.0}, "Y2": {"Vzz_1e21_V_per_m2": 9.49, "asymmetry": 0.0}, "Sc": {"Vzz_1e21_V_per_m2": -7.47, "asymmetry": 0.01, "Vzz_axis": "along c (towards a neighbouring O)", "isotope": "45Sc", "quadrupole_coupling_size_MHz": 39.8, "highest_NQR_line_MHz": 8.52}, "O1": {"Vzz_1e21_V_per_m2": -2.78, "asymmetry": 0.0, "isotope": "17O", "quadrupole_coupling_size_MHz": 1.72, "highest_NQR_line_MHz": 0.516}, "O2": {"Vzz_1e21_V_per_m2": -2.65, "asymmetry": 0.0, "isotope": "17O", "quadrupole_coupling_size_MHz": 1.64, "highest_NQR_line_MHz": 0.493}, "O3": {"Vzz_1e21_V_per_m2": 1.02, "asymmetry": 0.94, "isotope": "17O", "quadrupole_coupling_size_MHz": 0.631, "highest_NQR_line_MHz": 0.168}, "O4": {"Vzz_1e21_V_per_m2": -1.29, "asymmetry": 0.49, "isotope": "17O", "quadrupole_coupling_size_MHz": 0.796, "highest_NQR_line_MHz": 0.229}}}, "structure": {"cell": {"a": 6.168, "c": 12.178}, "sites": [["Y", "2a", 0, 0, 0], ["Y", "4b", "1/3", "2/3", 0.0382], ["Sc", "6c", 0.3337, 0, 0.2726], ["O", "2a", 0, 0, 0.2979], ["O", "4b", "1/3", "2/3", 0.2532], ["O", "6c", 0.3081, 0, 0.105], ["O", "6c", 0.3588, 0, 0.4392]], "relaxed_in": "r²SCAN", "starting_structure": "a calculated one from the Materials Project"}, "ground_state": {"method": "r²SCAN", "program": "dft", "energy_above_hull_meV_per_atom": 24, "magnetic_order": "none"}, "notes_on_the_results": {"notes": ["Where the asymmetry is near 1, Vzz's sign and axis say little.", "The remaining notes are on the crystal's structure and ground state.", "Another structure of this formula, one from the Materials Project in space group Pnma, lies 9 meV per atom below the crystal."]}, "run_times": {"this_property": ["r²SCAN single point with electric field gradients (30 atoms, 108 k-points): 17 s on 4 vCPUs (AMD EPYC)."]}}